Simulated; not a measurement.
{"formula": "Ca4ZnO5", "space_group": "I4", "property": "Bader charges", "method": {"name": "r²SCAN, with Bader's analysis of the density", "program": "our DFT code", "known_error": "In our tests on over 100 crystals, our DFT code's and VASP's mean charges of an element differed by 0.01 e in the median, and by about 0.3 e at most, in perchlorates, where our DFT code's match a calculation with all the electrons."}, "notes": ["A Bader charge is not an oxidation state: in a salt it's usually smaller, and in an alloy it also counts how the atoms share the space.", "Our own script averages the atoms' charges, and gives any maximum of the density on a bond between two like atoms of a non-metal or metalloid to those atoms.", "The remaining notes are on the crystal's structure and ground state.", "The gap in r²SCAN is typically 20 to 30% too narrow, by our tests."], "structure": {"cell": {"a": 7.385, "c": 4.776}, "sites": [["Ca", "8c", 0.1011, 0.2965, 0], ["Zn", "2a", 0, 0, 0.4659], ["O", "2a", 0, 0, 0.0358], ["O", "8c", 0.0942, 0.2891, 0.5036]], "relaxed_in": "r²SCAN", "starting_structure": "a calculated one from the Alexandria database"}, "values": {"mean_charges_e": {"Ca": 1.53, "Zn": 1.23, "O": -1.47}, "mean_basin_volumes_Å3": {"Ca": 11.3, "Zn": 10.7, "O": 14.8}}, "ground_state": {"method": "r²SCAN", "program": "our DFT code", "energy_above_hull_meV_per_atom": 61, "magnetic_order": "none"}, "run_times": {"this_property": ["Our DFT code, r²SCAN single point with Bader charges (10 atoms, 320 k-points): 13 s on 4 vCPUs (AMD EPYC)."]}}